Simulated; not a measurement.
{"defect": "a dangling bond on Si, backed by three C", "passivant": "SH", "place": "0.7 Å into the 4H-SiC from interface 1, the Si face, (0001), of 4H-SiC under SiO₂", "stack": "SiO₂ on the polar faces of 4H-SiC (model 3)", "series": ["one dangling bond's passivants (at H183, a dangling bond on Si, backed by three C) in a stack of SiO₂ on the polar faces of 4H-SiC (model 3), by the passivant"], "model": "The clean cell has 280 atoms and is 11.1 × 11.1 Å in the plane. It repeats 15 Å of 4H-SiC and 12 Å of amorphous SiO₂, with no vacuum. In the plane the 4H-SiC has r²SCAN's lattice constant (a = 3.078 Å). The film is one small, fully bonded network of about 2.2 g/cm³, which stands in for the glass. Interface 1 has 11 Si–O bonds to the film, with one C adatom on a hollow between three Si (the H3 site). Interface 2 has six C–Si and three C–O bonds to the film. The cell is one of 48 networks that were annealed by switching bonds under a model of springs, with eight H atoms on chosen sorts of site. The learned potential PET-MAD relaxed the lowest, and r²SCAN chose among eight for a low energy, a clean gap, a small field in the channel and a usual density. The cell was aged until 47 anneals and pushes with PET-MAD proposed nothing that r²SCAN put 0.01 eV lower. r²SCAN then relaxed its atoms and its period. A real interface has many local structures, and this is only one.", "method": "Plane-wave PAW DFT in our DFT code, with waves that fade out about a cutoff of 510 eV and end at 561, the one k-point (¼, ¼, ¼) and 0.01 eV of Gaussian smearing. The meta-GGA r²SCAN and the screened hybrid HSE06 each relaxed all the atoms, at a fixed lattice. The learned potential PET-MAD, which knows no charge, relaxed 12 starts of the bare defect and 50 with the passivant, and proposed their forms. Rough neutral single points, and then the relaxed states' orbitals, suggested which charges could be stable with the Fermi level between about -1.6 and 4.7 eV on HSE06's scale below. No charge past ±4 was tried, nor past ±2 in a cell that differs from the clean one only by an O atom or an added H. r²SCAN relaxed the likeliest forms, and any that were built by rule, with the charge +1, 0 or −1 when bare and +4, +3, +2, +1, 0, −1 or −2 with the passivant. In each charge that the passivated one held, it also relaxed any new form among the lowest two that another learned potential found from those forms and 32 or more distortions. For the passivated defect that search had two rounds, whose starts and forms are counted together, repeats included. The second had more and other distortions, and handed up to twice as many forms to r²SCAN. HSE06 relaxed the lowest of them, and further starts. Each charge's lowest state was then solved again with a free spin and a search for lower electronic states. A charge counts only if it stays at the defect, and its periodic images are removed by this study's own solution of Komsa and Pasquarello's model for layered dielectrics. The single points are only of the charges that HSE06 holds. So small a cell can't show a shallow level. A layer's band edges are calculated apart, in the same functional on a k-mesh, and lined up by the potential at its inner atoms. They are the bulk material's, and lack a thin layer's confinement, though a monolayer's are those of the lone sheet. A crystal's have r²SCAN's shift from spin–orbit coupling, which nothing else has, and a glass's lie in the tails of its bands. No energy has vibrations or temperature.", "known_errors": "Against 10 measured activation energies of H₂'s reaction with dangling bonds and of the H's loss, with zero-point terms, HSE06 was 0.35 eV off on average (16% of their size). That missed our marks, but beat predicting no change between like cases. The others' mean misses were: HISS 0.36 eV (17%), r²SCAN 0.39 eV (18%). At the Si and Ge of a channel, its barriers counted from H₂ in the gas were on average 0.33 eV too low (21%), and its energies to free an H atom 0.48 eV too high (18%). Some of the measured barriers count from H₂ dissolved in the oxide, which could move that first error by 0.1 eV (6%) either way. Those are all in Si, SiGe, SiC or SiO₂, and no other material's, passivant's or step's energy was checked. r²SCAN's anharmonic X–H stretches were on average 2.6% from 12 measured ones, some of them on free surfaces. That failed our check, as it did no better between like cases than predicting no change. Against 10 measured levels of dangling bonds at Si and SiC under SiO₂, HSE06 was 0.58 eV off on average (28% of the gap). That failed our check, as it did no better between like cases than predicting no change. On Si its +1/0 levels were on average 0.31 eV too low (28%), and its 0/−1 levels 0.13 eV too high (12%). On SiC those of a C adatom over a second-layer C, which may not be the measured centre, were 2.01 eV too high (62%). On the hollow site, which was tried afterwards, its +1/0 level was 0.43 eV too low (13%), and its 0/−1 level 0.92 eV too high (28%). Against 46 measured levels of main-group defects in bulk crystals, placed in the middle of such stacks' channels, HSE06 gave a value for 43, and was 0.13 eV off on average (7% of the gap). That missed our marks, but beat predicting no change between like cases. Against 24 measured levels of transition metals placed likewise, HSE06 was 0.18 eV off on average (13% of the gap). That passed our check. Against 9 measured levels in insulators, which are less surely assigned, HSE06 gave a value for 7, and was 0.54 eV off on average (8% of the insulator's calculated gap), mostly too low. That missed our marks, but beat predicting no change between like cases. Against 36 measured valence offsets at insulators, HSE06 was 0.73 eV off on average (36% of their size), mostly too low. That missed our marks, but beat predicting no change between like cases. HSE06's isotropic hyperfine couplings were a median of 22% from 9 measured ones. That missed our marks, but beat predicting no change between like cases. This stack's HSE06 barrier for holes from 4H-SiC into amorphous SiO₂, at its (0001) face, is 0.30 eV (11%) under the median of 4 laboratories' measurements, which span 1.1 eV. This stack's HSE06 barrier for electrons from the valence edge of 4H-SiC into amorphous SiO₂, at its (0001) face, is 1.05 eV (18%) under one laboratory's measurement. A 4×4 k-mesh moved r²SCAN's formation energies of seven defects by up to 0.03 eV (about 1%) in a stack on Si that is 12 Å wide, and a Si vacancy's by 0.18 eV (about 5%) in one of 11 Å. The search for forms had one round unless the method says two, and it can miss a lower one, above all in a glass. After one round, a harder search put some charge over 0.1 eV lower in r²SCAN in 18 of 70 random defects, by 0.55 eV on average (19% of those formation energies) and up to 1.3. After two, a third round did so in 8 of 50 others, by 0.47 eV on average (23% of those formation energies) and up to 1.0. A state with fewer than two unpaired electrons had our DFT code's light search for lower electronic states, and its standard one lowered none of 180 such states. In 139 defects, VASP's r²SCAN levels on the same structures differed by 0.02 eV on average (0.8% of the first layer's HSE06 gap). In 73 cases drawn at random, a wider search from another seed found a passivated form over 0.1 eV lower in r²SCAN for 21, by up to 3.44 eV (74% of its binding energy). In 69 cases, VASP's r²SCAN binding energy on the same structures differed by 0.03 eV on average (0.5%).", "notes": ["The stack was built round an H atom at this site, so a larger passivant may have less room than one that was there as the insulator grew.", "In each charge the search preferred forms in which the passivant stays as a cap on that atom. One with other bonds can be lower.", "In HSE06 the passivant isn't only a cap, as it also bonds to other atoms: in charge +2, C165. Such a charge's energies aren't those of one bond.", "With the passivant: In HSE06's charge +2 the defect's rebonding has left Si150 short of a bond, about 3 Å away and 3.7 Å into the 4H-SiC from interface 1, the Si face, (0001), of 4H-SiC under SiO₂. A carrier on such an atom counts as staying at the defect, but the place given and the model of the images don't follow it there. ", "With the passivant: The defect may have further levels in its own layer's wider gap, since a charge whose orbital lies in the bands of 4H-SiC can't be kept on it here.", "With the passivant: In charge +2 it lies 0.6 Å into the amorphous SiO₂ from interface 1, the Si face, (0001), of 4H-SiC under SiO₂.", "With the passivant: In charge 0 it lies 0.8 Å into the amorphous SiO₂ from interface 1, the Si face, (0001), of 4H-SiC under SiO₂.", "With the passivant: In charge −1 it lies 0.8 Å into the amorphous SiO₂ from interface 1, the Si face, (0001), of 4H-SiC under SiO₂.", "With the passivant: At a level outside the gap of 4H-SiC, one of the two charges would in time give its carrier to those bands. It stays at the defect here, since this thin cell's gap is wider or its own atoms hold it."], "conventions": "Edges, levels and orbitals count from each functional's own valence edge of 4H-SiC, where that layer comes nearest to the bare defect. A built-in field makes that edge vary with depth, which moves any energy that changes the charge. A binding energy is what it takes to remove the passivant, and a reaction energy is negative where passivation gives energy off. A solid element has its r²SCAN structure, a dense k-mesh, and no spin unless it's Cr, Mn, Fe, Co or Ni. An energy at an edge or at mid-gap has the Fermi level there in 4H-SiC, and each defect in its lowest held charge. Atoms keep their numbers in the clean stack, added ones follow those, and z runs across the layers. Each near atom is at its periodic image nearest the defect, so a bond may cross the cell's edge. An IAO charge is an atom's charge in our DFT code's intrinsic atomic orbitals.", "band_edges_eV": {"HSE06": {"4H-SiC": {"valence": 0.0, "conduction": 3.13}, "amorphous SiO₂": {"valence": -2.52, "conduction": 4.96}}, "HISS": {"4H-SiC": {"valence": 0.0, "conduction": 3.67}, "amorphous SiO₂": {"valence": -2.88, "conduction": 5.66}}, "TASK": {"4H-SiC": {"valence": 0.0, "conduction": 2.96}, "amorphous SiO₂": {"valence": -2.31, "conduction": 6.19}}, "r²SCAN": {"4H-SiC": {"valence": 0.0, "conduction": 2.6}, "amorphous SiO₂": {"valence": -2.07, "conduction": 4.29}}, "G₀W₀ from HSE06, in the bulk crystal, on HSE06's scale, with no like correction to the defect's levels": {"known_error": "G₀W₀'s edges aren't shown to be better than the hybrids'. It has no vertex terms or vibrations, its gap of Si is 1.41 eV, or 26% over the 1.12 measured at room temperature, and a start from r²SCAN made seven crystals' gaps 6 to 15% narrower.", "4H-SiC": {"valence": -0.68, "conduction": 3.01}}}, "binding_energy_eV": {"against a free SH radical": {"with both in charge 0": {"HSE06": 3.33, "HISS": 3.41, "r²SCAN": 3.48}, "at the valence edge": {"HSE06": 1.79, "HISS": 1.58, "r²SCAN": 2.41}, "at mid-gap": {"HSE06": 3.33, "HISS": 3.41, "r²SCAN": 3.48}, "at the conduction edge": {"HSE06": 3.03, "HISS": 3.05, "r²SCAN": 3.32}}}, "reaction_energy_at_mid-gap_eV": {"exchanging atoms with orthorhombic S₈ and H₂ molecules": {"HSE06": -1.98, "HISS": -2.17, "r²SCAN": -2.04}, "from H₂S, giving off 1/2 H₂": {"HSE06": -1.56, "HISS": -1.67, "r²SCAN": -1.76}}, "effect on the gap of 4H-SiC": {"bare, it has a deep level in the gap; with the passivant, it is neutral across the gap": ["HSE06", "HISS", "TASK", "r²SCAN"]}, "lowest_held_charges_as_the_Fermi_level_rises_through_that_gap": {"bare": {"HSE06": ["+1", "0", "−1"], "HISS": ["+1", "0", "−1"], "TASK": ["+1", "0", "−1"], "r²SCAN": ["+1", "0", "−1"]}, "passivated": {"HSE06": ["0"], "HISS": ["0"], "TASK": ["0"], "r²SCAN": ["0"]}}, "charge_transition_levels_eV": {"bare": {"+1/0": {"HSE06": 1.54, "HISS": 1.82, "TASK": 1.19, "r²SCAN": 1.07}, "0/−1": {"HSE06": 2.84, "HISS": 3.31, "TASK": 2.63, "r²SCAN": 2.44}}, "passivated": {"+2/0": {"HSE06": -0.27, "HISS": -0.03, "TASK": -0.77, "r²SCAN": -0.68}, "0/−1, with carriers in a trap beside the site": {"HSE06": 3.47, "HISS": 3.91, "TASK": 3.17, "r²SCAN": 2.95}}}, "agreement_of_the_functionals": {"spread_of_the_binding_energy_at_mid-gap": "0.15 eV, or 5% of HSE06's binding energy", "all_give_the_reaction_with_the_elements_one_sign": true}, "bare_at_mid-gap_in_HSE06": [{"charge": "0", "net_spin_moment_mu_B": 1, "atoms": [{"atom": "Si179", "bonds_angstrom": {"C153": 1.889, "C163": 1.899, "C165": 1.909}, "bond_angles_degrees": [109.1, 110.3, 114.0], "iao_charge": 0.74, "iao_charge_in_the_clean_stack": 0.9}], "largest_move_of_a_host_atom_angstrom": {"within 5 Å": 0.03, "beyond": 0.0}, "hirshfeld_spins": {"Si179": 0.6}, "hyperfine_couplings_MHz": [{"atom": "Si179", "isotope": "Si-29", "isotropic": -584.0, "principal_values": [-727.5, -512.5, -512.0]}, {"atom": "Si148", "isotope": "Si-29", "isotropic": -35.2, "principal_values": [-41.0, -32.6, -31.9]}, {"atom": "C165", "isotope": "C-13", "isotropic": 27.5, "principal_values": [22.5, 22.8, 37.4]}, {"atom": "Si150", "isotope": "Si-29", "isotropic": -31.2, "principal_values": [-36.5, -28.9, -28.0]}], "localised_orbitals": [{"eV": 0.98, "spin": "up", "filling": 1.0, "share_on_the_near_atoms": 0.87, "largest_shares": {"Si179": 0.52}}, {"eV": 3.28, "spin": "down", "filling": 0.0, "share_on_the_near_atoms": 0.76, "largest_shares": {"Si179": 0.4}}], "included_correction_for_periodic_images_eV": 0.0}], "passivated_in_HSE06": [{"charge": "+2", "net_spin_moment_mu_B": 0, "atoms": [{"atom": "S281", "bonds_angstrom": {"H282": 1.361, "C165": 1.896, "Si179": 2.198}, "bond_angles_degrees": [54.5, 92.7, 99.2], "iao_charge": 0.26}, {"atom": "H282", "bonds_angstrom": {"S281": 1.361}, "iao_charge": 0.17}, {"atom": "Si179", "bonds_angstrom": {"C153": 1.825, "C163": 1.84, "C165": 1.894, "S281": 2.198}, "bond_angles_degrees": [54.6, 114.0, 115.8, 116.2, 119.2, 121.6], "iao_charge": 1.01, "iao_charge_in_the_clean_stack": 0.9}, {"atom": "Si150", "bonds_angstrom": {"C124": 1.806, "C121": 1.807, "C135": 1.809}, "bond_angles_degrees": [119.3, 119.5, 120.0], "iao_charge": 1.16, "iao_charge_in_the_clean_stack": 1.04}, {"atom": "C165", "bonds_angstrom": {"Si179": 1.894, "S281": 1.896, "Si180": 1.937, "Si172": 1.949}, "bond_angles_degrees": [70.9, 104.8, 108.1, 118.5, 119.3, 119.9], "iao_charge": -0.87, "iao_charge_in_the_clean_stack": -1.04}], "new_bonds_angstrom": {"C165–S281": 1.9, "Si179–S281": 2.2, "S281–H282": 1.36}, "broken_bonds_angstrom": {"Si150–C165": 3.29}, "largest_move_of_a_host_atom_angstrom": {"within 5 Å": 0.76, "beyond": 0.23}, "localised_orbitals": [{"eV": 1.9, "spin": "both", "filling": 0.0, "share_on_the_near_atoms": 0.28, "largest_shares": {"Si150": 0.27, "S281": 0.08, "C165": 0.08, "C124": 0.04}}], "included_correction_for_periodic_images_eV": 0.19}, {"charge": "0", "net_spin_moment_mu_B": 0, "atoms": [{"atom": "S281", "bonds_angstrom": {"H282": 1.341, "Si179": 2.13}, "bond_angles_degrees": [94.7], "iao_charge": -0.31}, {"atom": "H282", "bonds_angstrom": {"S281": 1.341}, "iao_charge": 0.14}, {"atom": "Si179", "bonds_angstrom": {"C153": 1.889, "C163": 1.899, "C165": 1.901, "S281": 2.13}, "bond_angles_degrees": [104.6, 108.0, 108.3, 110.6, 112.0, 113.3], "iao_charge": 0.97, "iao_charge_in_the_clean_stack": 0.9}], "new_bonds_angstrom": {"Si179–S281": 2.13, "S281–H282": 1.34}, "largest_move_of_a_host_atom_angstrom": {"within 5 Å": 0.13, "beyond": 0.07}, "localised_orbitals": [{"eV": -0.54, "spin": "both", "filling": 1.0, "share_on_the_near_atoms": 0.42, "largest_shares": {"S281": 0.26}}], "included_correction_for_periodic_images_eV": 0.0, "near_atoms_angstrom": {"S281": [0.18, -0.4, 0.68], "H282": [-0.29, 0.86, 0.77], "Si179": [0.11, -0.46, -1.45], "C165": [0.54, 1.31, -1.99], "O221": [-1.16, 2.55, 0.16], "C163": [-1.57, -1.05, -2.09], "O260": [-2.92, 0.11, 0.0], "C153": [1.43, -1.68, -2.05], "Si180": [-0.84, 2.52, -1.48], "Si172": [2.3, 1.83, -1.38], "O233": [2.53, 2.08, 0.25], "Si177": [-2.87, 0.19, -1.62], "O271": [0.64, -3.37, 0.09], "Si171": [3.15, -1.18, -1.4], "O273": [-0.22, -2.78, 2.65], "O231": [2.16, -2.4, 2.09], "Si178": [0.91, -3.41, -1.55], "Si203": [-2.52, 2.96, 0.99], "Si150": [0.54, 1.28, -3.94], "Si148": [-1.58, -1.01, -4.02], "Si138": [1.4, -1.69, -3.98]}}, {"charge": "−1", "net_spin_moment_mu_B": 1, "atoms": [{"atom": "S281", "bonds_angstrom": {"H282": 1.343, "Si179": 2.15}, "bond_angles_degrees": [94.2], "iao_charge": -0.3}, {"atom": "H282", "bonds_angstrom": {"S281": 1.343}, "iao_charge": 0.12}, {"atom": "Si179", "bonds_angstrom": {"C163": 1.862, "C153": 1.898, "C165": 1.902, "S281": 2.15}, "bond_angles_degrees": [104.4, 108.8, 109.7, 109.8, 111.4, 112.8], "iao_charge": 0.97, "iao_charge_in_the_clean_stack": 0.9}, {"atom": "Si176", "bonds_angstrom": {"C160": 1.907, "C158": 1.918, "C181": 2.087, "C163": 2.111}, "bond_angles_degrees": [86.2, 86.3, 98.2, 99.9, 108.7, 170.7], "iao_charge": 0.71, "iao_charge_in_the_clean_stack": 1.03}], "new_bonds_angstrom": {"Si179–S281": 2.15, "S281–H282": 1.34}, "largest_move_of_a_host_atom_angstrom": {"within 5 Å": 0.2, "beyond": 0.21}, "hirshfeld_spins": {"Si176": 0.39, "C163": 0.09, "C181": 0.07}, "hyperfine_couplings_MHz": [{"atom": "Si176", "isotope": "Si-29", "isotropic": -661.0, "principal_values": [-739.2, -627.1, -616.7]}, {"atom": "C163", "isotope": "C-13", "isotropic": 131.5, "principal_values": [124.6, 125.1, 144.7]}, {"atom": "C181", "isotope": "C-13", "isotropic": 65.3, "principal_values": [56.1, 60.9, 79.1]}, {"atom": "Si175", "isotope": "Si-29", "isotropic": -32.7, "principal_values": [-41.8, -28.5, -27.8]}], "localised_orbitals": [{"eV": 0.02, "spin": "up", "filling": 1.0, "share_on_the_near_atoms": 0.63, "largest_shares": {"S281": 0.38}}, {"eV": 0.05, "spin": "down", "filling": 1.0, "share_on_the_near_atoms": 0.67, "largest_shares": {"S281": 0.4}}, {"eV": 3.1, "spin": "up", "filling": 1.0, "share_on_the_near_atoms": 0.55, "largest_shares": {"Si176": 0.32, "C181": 0.12, "C163": 0.1}}], "included_correction_for_periodic_images_eV": 0.12}], "hydrogen's_vibrations_in_r²SCAN": {"charge": "0", "stretches_with_only_that_bond's_atoms_moving_per_cm": [{"bond": "S281–H282", "length_angstrom": 1.343, "with_H": {"harmonic": 2647, "anharmonic_fundamental": 2529}, "with_D": {"harmonic": 1901, "anharmonic_fundamental": 1840}}]}, "higher_forms_with_the_passivant": {"charge +2": {"r²SCAN": [{"eV_higher": 0.08, "net_spin_moment_mu_B": 0, "new_bonds_angstrom": {"C165–S281": 1.92, "Si179–S281": 2.21, "S281–H282": 1.36}, "broken_bonds_angstrom": {"Si150–C165": 3.28}}]}}, "charges_tried_and_not_held_with_the_passivant": {"HSE06": {"+1": "a hole lay in the stack's own filled states, wholly or in part", "−2": "an electron lay in the stack's own empty states, wholly or in part"}, "r²SCAN": {"+4": "a hole lay in the stack's own filled states, wholly or in part", "+3": "a hole lay in the stack's own filled states, wholly or in part", "+1": "a hole lay in the stack's own filled states, wholly or in part", "−2": "an electron lay in the stack's own empty states, wholly or in part"}}, "run_times": ["r²SCAN relaxation in our DFT code, 5 runs (279 to 280 atoms): 40 to 180 s each on 16 vCPUs (AMD EPYC, Intel Xeon).", "search of the defect's forms with the learned potential PET-MAD, 3 runs (279 to 281 atoms): 338 to 483 s each on 16 vCPUs (AMD EPYC).", "r²SCAN single point with a search for lower states in our DFT code, 4 runs (279 to 280 atoms): 90 to 271 s each on 16 vCPUs (AMD EPYC).", "r²SCAN rough single points on the proposed forms in our DFT code, 4 runs (279 to 281 atoms): 23 to 140 s each on 16 vCPUs (AMD EPYC, Intel Xeon, Intel Xeon 6975P-C).", "HSE06 relaxation in our DFT code (280 atoms): 263 s on 16 vCPUs (AMD EPYC).", "HSE06 single point with a search for lower states in our DFT code, 4 runs (279 to 280 atoms): 31 to 43 s each on one H200.", "HSE06 relaxation in our DFT code, 3 runs (279 atoms): 14 to 21 s each on one H200.", "HISS single point with a search for lower states in our DFT code, 4 runs (279 to 280 atoms): 44 to 70 s each on one H200.", "TASK single point with a search for lower states in our DFT code, 4 runs (279 to 280 atoms): 89 to 264 s each on 16 vCPUs (AMD EPYC).", "r²SCAN relaxation in our DFT code, 23 runs (280 to 281 atoms): 10 to 30 s each on one H100.", "relaxations with a learned potential, and not DFT, 6 runs (281 atoms): 5 to 11 s each on one shared H100.", "r²SCAN single point with a search for lower states in our DFT code, 3 runs (281 atoms): 13 to 18 s each on one H100.", "HSE06 relaxation in our DFT code, 7 runs (281 atoms): 15 to 75 s each on one H100.", "HSE06 single point with a search for lower states in our DFT code, 3 runs (281 atoms): 32 to 41 s each on one H100.", "HISS single point with a search for lower states in our DFT code, 3 runs (281 atoms): 53 to 61 s each on one H100.", "TASK single point with a search for lower states in our DFT code, 3 runs (281 atoms): 11 to 14 s each on one H100.", "r²SCAN displacements of hydrogen in our DFT code (281 atoms): 299 s on 16 vCPUs (Intel Xeon 6975P-C)."]}